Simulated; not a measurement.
{"formula": "Mg3VO4", "space_group": "Cmmm", "property": "magnetic ground state among collinear orders", "method": {"name": "r²SCAN+U (U = 1 eV on V)", "program": "dft", "known_error": "On oxides and halides with a U in our tests, it told rightly whether a magnet has a net moment or is an antiferromagnet in 158 of 184, missed measured ordered moments by 0.3 μB on average, and gave an order to 10 of 11 that really have none."}, "notes": ["The moments are spins alone, and a site's is that within a sphere whose radius is about 0.4 of its atom's shortest bond.", "In our tests on oxides, the gap in r²SCAN with a U missed measured ones by 0.5 eV on average, and was about as often too wide as too narrow."], "caution": "Some of these results are doubtful; see the notes after them.", "structure": {"cell": {"a": 6.017, "b": 8.494, "c": 2.976}, "sites": [["Mg", "2a", 0, 0, 0], ["Mg", "4f", 0.25, 0.25, 0.5], ["V", "2b", 0.5, 0, 0], ["O", "4h", 0.2414, 0, 0.5], ["O", "4i", 0, 0.2467, 0]], "relaxed_in": "r²SCAN+U (U = 1 eV on V)", "starting_structure": "a calculated one from the Open Quantum Materials Database"}, "values": {"magnetic_order": "antiferromagnetic", "kind_of_order_is_decided_in_this_method": true, "net_moment_μB_per_formula_unit": 0.0, "site_moments_μB": {"V": [2.2, -2.2]}, "list_of_orders": [{"order": "spins opposed in all of the V–V pairs at 3.01 Å, half at 5.19 Å and half at 6.00 Å", "energy_meV_per_magnetic_atom": -130}, {"order": "the ground state's order (spins opposed in all of the V–V pairs at 3.01 Å, none at 5.19 Å and 2/3 at 6.00 Å)", "energy_meV_per_magnetic_atom": -130}, {"order": "spins opposed in all of the V–V pairs at 3.01 Å, 1/4 at 5.19 Å and 7/12 at 6.00 Å", "energy_meV_per_magnetic_atom": -130}, {"order": "spins opposed in all of the V–V pairs at 3.01 Å, 3/4 at 5.19 Å and 1/4 at 6.00 Å", "energy_meV_per_magnetic_atom": -130}, {"order": "parallel spins", "energy_meV_per_magnetic_atom": 0}]}, "ground_state": {"method": "r²SCAN+U", "program": "dft", "energy_above_hull_meV_per_atom": 6}, "notes_on_the_results": {"notes": ["By their coarse meshes of k-points, the list's energies can be several meV off.", "The lowest calculated mixture of competing phases rests on the fitted energy of V, with which that metal's compounds are usually off by 0.1 eV for each of its atoms, and seldom by over 0.3. Alloys and other metal-rich compounds of V are left out in r²SCAN+U, and one of them might lower the mixture.", "Spins are opposed in all of the V–V pairs at 2.98 Å. The spins form alternating (001) layers, 3.0 Å apart.", "This is the lowest state found from 11 collinear starts. The list's distances and energies, per V, are from rougher runs with fewer k-points, on the structure relaxed from parallel spins. With the two compared states relaxed and with the full k-points, this state lies 139 meV per V below parallel spins. The order that is lowest in the list has no final run to set against this one, so the pattern of the opposed spins is in doubt. The list leaves out further states, from −129 up."]}}